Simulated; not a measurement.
{"formula": "YZrGa3", "space_group": "Cmcm", "property": "electric field gradients and quadrupole couplings", "method": {"name": "r²SCAN", "program": "dft", "known_error": "In our tests on 74 crystals, 83 quadrupole couplings of various elements lay typically 10% from the measured ones, and within 25% four times in five, though small ones can be far off."}, "notes": ["The gradients are for atoms at rest. Vzz is the tensor's principal value of largest size. A coupling is the size of eQVzz/h, for the isotope's tabulated quadrupole moment Q (Stone, IAEA, INDC(NDS)-0833, 2021). A site's number counts its element's sites in the structure's order."], "caution": "Some of these results are doubtful; see the notes after them.", "structure": {"cell": {"a": 4.025, "b": 24.875, "c": 4.019}, "sites": [["Y", "4c", 0, 0.0753, 0.25], ["Zr", "4c", 0, 0.7938, 0.25], ["Ga", "4c", 0, 0.3769, 0.25], ["Ga", "4c", 0, 0.4747, 0.25], ["Ga", "4c", 0, 0.6819, 0.25]], "relaxed_in": "r²SCAN", "starting_structure": "a calculated one from the Alexandria database"}, "values": {"sites": {"Y": {"Vzz_1e21_V_per_m2": -1.86, "asymmetry": 0.28}, "Zr": {"Vzz_1e21_V_per_m2": -3.26, "asymmetry": 0.09, "isotope": "91Zr", "quadrupole_coupling_size_MHz": 13.9, "highest_NQR_line_MHz": 4.15}, "Ga1": {"Vzz_1e21_V_per_m2": -3.63, "asymmetry": 0.61, "Vzz_axis": "along a", "isotope": "69Ga", "quadrupole_coupling_size_MHz": 15.0, "highest_NQR_line_MHz": 7.96}, "Ga2": {"Vzz_1e21_V_per_m2": -2.39, "asymmetry": 0.79, "Vzz_axis": "along c", "isotope": "69Ga", "quadrupole_coupling_size_MHz": 9.88, "highest_NQR_line_MHz": 5.43}, "Ga3": {"Vzz_1e21_V_per_m2": -0.96, "asymmetry": 0.11, "Vzz_axis": "along a", "isotope": "69Ga", "quadrupole_coupling_size_MHz": 3.96, "highest_NQR_line_MHz": 1.99}}}, "ground_state": {"method": "r²SCAN", "program": "dft", "energy_above_hull_meV_per_atom": 28, "magnetic_order": "none"}, "notes_on_the_results": {"notes": ["By Löwdin's projections, Ga1's p orbital along the axis of Vzz holds 0.93 electrons, and the two across it 0.77 each on average; Ga2's p orbital along the axis of Vzz holds 0.80 electrons, and the two across it 0.82 each on average; Ga3's p orbital along the axis of Vzz holds 0.90 electrons, and the two across it 0.83 each on average. These counts move charge from anions to cations, so they compare only between sites with like neighbours, and to about 0.03 electron. In our tests an imbalance of under 0.2 electron followed the gradient poorly.", "At Y and Zr, a coarser mesh of k-points may change the gradient by up to a quarter, or by 0.04 × 10²¹ V/m² where it is small."]}, "run_times": {"this_property": ["r²SCAN single point with electric field gradients, 2 runs (10 atoms): 13 s (960 k-points) and 29 s (1,920 k-points) on 16 vCPUs (AMD EPYC).", "r²SCAN single point (10 atoms, 528 k-points): 42 s on 4 vCPUs (AMD EPYC).", "Together these used 14 vCPU-minutes."]}}